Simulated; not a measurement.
{"formula": "CsIr(PO4)2", "space_group": "C2/m", "property": "altermagnetism and spin splitting", "method": {"name": "r²SCAN", "program": "dft", "known_error": "Its classing of a given order agreed with a second analysis for all 137 antiferromagnets in our tests, so it is as sure as the calculated order and structure."}, "notes": ["These values belong to the calculated collinear order, which may well not be the real one, and another order would have others.", "In the calculated order, spins are opposed in half of the Ir–Ir pairs at 4.82 Å and in all at 5.22 Å. The real crystal's pattern can be another.", "The values leave out spin–orbit coupling.", "The remaining notes are on the crystal's structure and ground state.", "The ground state's two gaps alone don't show whether spin–orbit coupling has inverted the bands.", "With spin–orbit coupling a gap in r²SCAN is usually too narrow, unless the bands are inverted, so it needn't be nearer the real one than the gap without.", "The magnetic orders were compared without spin–orbit coupling, which is strong on Ir, and can change which is lowest.", "r²SCAN can choose the wrong magnetic order, or give one to a crystal that really has none."], "caution": "The crystal's structure or ground state is in some doubt; see the notes after the results.", "values": {"is_altermagnet": false, "largest_spin_moment_within_a_sphere_μB": 0.71}, "structure": {"cell": {"a": 8.108, "b": 5.215, "c": 8.766, "beta": 96.35}, "sites": [["Cs", "2a", 0, 0, 0], ["Ir", "2c", 0, 0, 0.5], ["P", "4i", 0.3743, 0, 0.6763], ["O", "4i", 0.2412, 0, 0.5339], ["O", "4i", 0.3177, 0, 0.831], ["O", "8j", 0.0113, 0.2616, 0.3426]], "relaxed_in": "r²SCAN", "starting_structure": "a calculated one, made by putting other elements into a structure from the Materials Project or the Crystallography Open Database and relaxing it with the learned potential PET-OMat"}, "ground_state": {"method": "r²SCAN", "program": "dft", "energy_above_hull_meV_per_atom": 11, "magnetic_order": "antiferromagnetic"}, "notes_on_the_results": {"notes": ["It isn't an altermagnet, since a translation takes one spin's atoms to the other's, which makes the two spins' bands the same at every k-point. None of the orders that were searched is one.", "The remaining notes are on the crystal's structure and ground state.", "In its magnetic order, a distortion shifts atoms by up to 0.01 Å, which is averaged out in the structure that is given.", "Without a U, the gap in r²SCAN of a compound with moments on an open d shell can be several times too narrow.", "By the formula's charges, its Ir has four 5d electrons, and in an octahedron spin–orbit coupling usually leaves such an ion with no moment (J = 0). So the real crystal may well have no moments on Ir, and no order of them. In our tests K₂OsBr₆ and Ba₂YIrO₆ kept their moments even with the coupling, though both are really non-magnetic (Warzanowski et al., doi:10.1103/PhysRevB.108.125120, 2023; and Hammerath et al., arXiv:1707.06027, 2017)."]}}